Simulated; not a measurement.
{"material": "amorphous Si₅₃B₃₆Zr₁₁ oxide", "nominal_atomic_percent": {"B": 12.77, "O": 64.54, "Si": 18.79, "Zr": 3.9}, "how_its_cells_were_made": "The learned potential PET-MAD-S 1.6 cooled 6 melts of about 97 atoms (starting temperature 4100 to 4500 K) at 110 to 120 K/ps, with its pressure corrected to DFT's, to 45% of their starting temperature, and then to 300 K in a few ps. VASP, in r²SCAN+rVV10 without spin, then relaxed each glass's atoms and volume at 0 K. Springs kept the hot anions from pairing. So fast a quench leaves more disorder than a real glass has, and the composition may really crystallise or unmix.", "cell": "Number 5 of 6. One cell's values scatter about the glass's.", "atoms_in_the_cell": {"B": 12, "O": 62, "Si": 18, "Zr": 4}, "structure": {"method": "A learned potential's quench, last relaxed in r²SCAN+rVV10 by our DFT code.", "cubic_cell_side_angstrom": 11.044, "positions_angstrom": {"B": [[9.65, 8.7, 7.26], [5.29, 6.21, 2.72], [8.53, 6.38, 6.72], [4.77, 6.18, 5.08], [6.77, 9.94, 3.4], [6.36, 8.36, 1.71], [10.78, 9.52, 10.76], [5.97, 2.25, 1.55], [5.0, 7.92, 10.97], [0.83, 7.06, 3.26], [8.12, 1.22, 9.14], [10.01, 1.96, 1.94]], "O": [[2.7, 9.35, 8.66], [6.84, 9.59, 2.07], [3.27, 0.45, 3.79], [3.91, 6.22, 2.24], [6.91, 2.78, 2.42], [7.75, 9.52, 4.25], [5.48, 5.68, 4.06], [1.18, 7.6, 4.47], [6.28, 8.09, 0.34], [0.65, 10.5, 10.58], [8.31, 4.69, 3.51], [10.43, 5.82, 0.68], [5.93, 2.73, 0.27], [9.39, 9.66, 6.22], [1.75, 0.79, 1.54], [9.97, 3.95, 9.94], [7.45, 0.55, 10.14], [9.1, 1.21, 1.19], [5.13, 10.32, 8.84], [9.23, 5.9, 5.65], [1.75, 9.83, 6.21], [3.64, 4.43, 0.26], [1.03, 3.43, 7.44], [1.12, 2.05, 10.4], [0.93, 5.71, 3.03], [5.69, 4.81, 8.83], [8.54, 3.34, 5.87], [10.67, 4.03, 4.55], [10.31, 3.25, 1.5], [5.8, 10.73, 3.93], [9.45, 9.88, 10.97], [8.17, 4.51, 0.79], [7.71, 1.82, 8.02], [6.09, 5.23, 1.81], [3.71, 7.0, 4.81], [10.61, 9.21, 8.07], [5.91, 7.52, 2.65], [5.88, 3.44, 6.64], [8.96, 7.54, 7.34], [3.36, 2.58, 6.53], [1.9, 6.51, 0.43], [1.14, 1.39, 5.52], [5.24, 0.84, 6.77], [6.85, 9.83, 6.83], [4.29, 9.33, 6.59], [4.14, 8.96, 10.84], [7.48, 5.68, 7.22], [9.5, 1.15, 9.56], [10.07, 1.54, 7.14], [1.47, 1.03, 7.96], [8.07, 0.78, 5.58], [10.55, 1.45, 3.05], [2.3, 7.43, 6.91], [5.1, 2.15, 4.53], [4.52, 6.64, 10.8], [3.14, 0.29, 10.36], [0.04, 8.2, 10.74], [0.41, 7.81, 2.21], [5.02, 5.89, 6.41], [1.95, 3.32, 3.52], [5.08, 1.33, 2.0], [1.83, 5.23, 5.41]], "Si": [[2.79, 8.97, 7.09], [9.77, 4.37, 0.44], [1.1, 4.53, 4.13], [5.37, 10.36, 7.24], [1.82, 2.18, 6.78], [1.69, 0.66, 11.01], [2.25, 6.79, 5.43], [9.16, 4.47, 4.88], [8.59, 1.92, 6.6], [7.4, 4.32, 2.24], [0.41, 7.05, 0.75], [8.9, 0.33, 10.94], [4.89, 2.27, 6.12], [3.34, 5.94, 0.78], [3.77, 10.03, 9.68], [7.93, 10.21, 5.69], [6.02, 4.94, 7.26], [4.77, 0.88, 3.54]], "Zr": [[0.27, 10.81, 6.97], [1.53, 1.41, 3.42], [0.0, 2.61, 8.93], [5.53, 4.55, 10.76]]}}, "density": {"method": "The volume that VASP's r²SCAN+rVV10 gave after the learned potential's quench.", "known_error": "It was 4% from the measured density (root mean square) in 45 oxide glasses and dense films.", "g_per_cm3": 2.46}, "thermal_conductivity": {"method": "Calculated by the harmonic theory of Allen and Feldman, in r²SCAN+rVV10 without spin, by our plane-wave PAW DFT code. That relaxed the cell's atoms again at its volume, to 0.003 eV/Å, and found its force constants by perturbation theory, at 500 eV and Γ. They were interpolated to 4×4×4 wavevectors, with the long-ranged forces of the Born charges. A mode's diffusivity sums its couplings to the others by the heat flux, and we gave that sum's delta function a Gaussian's standard deviation of 1.7 meV, which is four spacings of the lower half of the modes. The modes have Bose–Einstein statistics, and the structure is frozen at every temperature. Anharmonicity, the long free paths of sound waves, any electrons' heat and a film's interfaces are left out.", "known_error": "It usually reads low, and it failed its check on films. For about 55 bulk oxide glasses at room temperature, it gave a median 0.8 of the measured value, and 0.65 to 1.1 for eight in ten. About a quarter of those were measured as diffusivities, which we multiplied by our own heat capacities. For 19 oxide and nitride films the median was 0.8 too, but that range was 0.5 to 1.6, and it predicted the changes between one laboratory's films no better than assuming none. In–Zn and In–Ga–Zn oxides read 0.45 to 0.75, and no oxide of Hf or Zr could be checked. Other temperatures are nearly unchecked, and the cold values can be much lower still, as Si₃N₄'s was at 100 K.", "at_300_k_w_per_m_k": 0.661, "along_x_y_and_z_at_300_k_w_per_m_k": [0.668, 0.654, 0.663], "by_temperature_w_per_m_k": {"100 K": 0.358, "150 K": 0.473, "200 K": 0.554, "250 K": 0.615, "300 K": 0.661, "400 K": 0.729, "500 K": 0.774, "600 K": 0.804}}, "dielectric_response": {"method": "Perturbation theory in r²SCAN+rVV10 by our DFT code, on a shifted 2×2×2 mesh, with the ions' part from the harmonic modes at Γ. One soft mode can dominate that part in a cell.", "known_error": "These weren't themselves checked against measurements. In 356 oxide cells both constants were a median 2% above those of a method in VASP, whose static constant erred by about 25% against measured oxides. That one was 1.6 to 1.8 times too high for five of nine films with much La or Zr, and only 0.4 to 0.6 of the four highest measured constants, those of Nb₂O₅, SrTa₂O₆, LaLuO₃ and a bismuth borate.", "electronic_dielectric_constant": 2.36, "static_dielectric_constant": 4.72, "mean_born_charges_e": {"B": 2.24, "O": -1.66, "Si": 3.29, "Zr": 4.19}}, "run_times": ["r²SCAN+rVV10 relaxation, perturbation theory with a field and Allen–Feldman sums in our DFT code (96 atoms): 416 s on 16 vCPUs (AMD EPYC)."]}